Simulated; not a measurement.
{"formula": "Y3Ni2Rh7", "space_group": "R-3m", "property": "orbital make-up of the electronic states", "method": {"name": "r²SCAN, with Löwdin's projections of the states", "program": "our DFT code", "known_error": "In our tests on 61 crystals, our DFT code and VASP agreed within 0.05 eV on a centre and 1 point on a share nine times in ten, but another choice of orbitals often changes a share by 10 to 60% of itself, and typically moves a centre by 0.1 eV, or by 0.3 for an early metal's d and 0.7 for a metal's p."}, "notes": ["Our DFT code projects the states on free atoms' orbitals, made orthogonal by Löwdin's method, and our own script averages over energy, so counts and shares are approximate.", "A shell's centre is the mean energy of the middle 80% of its filled states, over all its element's atoms, and its marks are the means around their 10% and 90% points. Its count includes its share of the bonds, so a formally empty shell has one too.", "Energies are from the Fermi level, and states are counted down to −12 eV, or −17 for Y 4d. A shell may have gaps between its marks, so its centre is a mean and needn't be a level. Weight in a distant band can pull a mark far out, and the centre too.", "Densities of states are of both spins, and are converged to about 5%, except beside narrow peaks and in dips. Those at the Fermi level are averaged over about 0.1 eV, so beside a steep edge they take in its tail.", "The rest of the states lies in shells that aren't named, such as most elements' outer s, or in no orbital, as between the atoms. Most metals' empty p shells aren't projected on, so their neighbours' counts and shares take in part of that weight.", "The d shell of Y is wide enough to take in part of the neighbours' states, so its weight in the filled states and at the Fermi level can be too high."], "structure": {"cell": {"a": 5.215, "c": 25.161}, "sites": [["Y", "3a", 0, 0, 0], ["Y", "6c", 0, 0, 0.1392], ["Ni", "6c", 0, 0, 0.3333], ["Rh", "3b", 0, 0, 0.5], ["Rh", "18h", 0.1659, 0.8341, 0.2539]], "relaxed_in": "r²SCAN", "starting_structure": "a calculated one from the Alexandria database"}, "values": {"filled_shells": {"Y 4d": {"electrons_per_atom": 2.0, "centre_eV": -2.5, "lower_mark_eV": -4.5, "upper_mark_eV": -0.7}, "Ni 3d": {"electrons_per_atom": 8.8, "centre_eV": -1.74, "lower_mark_eV": -3.6, "upper_mark_eV": -0.6}, "Rh 4d": {"electrons_per_atom": 8.3, "centre_eV": -2.66, "lower_mark_eV": -4.6, "upper_mark_eV": -0.6}}, "states_at_the_fermi_level_per_eV_per_atom": 0.75, "mean_states_per_eV_per_atom_in_ranges_from_the_fermi_level": {"−1.5 to 0 eV": 1.52, "−0.3 to 0 eV": 0.99, "0 to 0.3 eV": 0.59, "0 to 1.5 eV": 0.63}, "shares_at_the_fermi_level_percent": {"Rh 4d": 63, "Ni 3d": 19, "Y 4d": 9, "the rest": 8}, "states_at_the_fermi_level_per_eV_per_atom_of_its_element": {"Y 4d": 0.28, "Ni 3d": 0.88, "Rh 4d": 0.81}}, "ground_state": {"method": "r²SCAN", "program": "our DFT code", "energy_above_hull_meV_per_atom": 1, "magnetic_order": "none"}, "notes_on_the_results": {"notes": ["Within 1.5 eV of the Fermi level the density of states, per eV and atom and averaged over about 0.1 eV, is highest (2.39) at −0.95 eV. Within 1.5 eV of the Fermi level it is lowest (0.29) at +1.25 eV."]}, "run_times": {"this_property": ["Our DFT code, r²SCAN single point with density of states (12 atoms, 8×8×8 k-mesh, 15×15×15 k-mesh for the density of states): 45 s on 16 vCPUs (AMD EPYC)."]}}